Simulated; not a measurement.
{"formula": "La2GaSi", "space_group": "P2_1/m", "property": "altermagnetism and spin splitting", "method": {"name": "r²SCAN", "program": "dft", "known_error": "Its classing of a given order agreed with a second analysis for all 137 antiferromagnets in our tests, so it is as sure as the calculated order and structure."}, "notes": ["In the calculated order, spins are parallel out to 7.43 Å, and opposed in all of the La1–La1 pairs at 7.55 Å and in none at 8.28 Å. An element's sites are numbered as they come in the structure. The real crystal's pattern can be another.", "The remaining notes are on the crystal's structure and ground state.", "r²SCAN can give a metal moments that are too large, or that the real one lacks, and can choose the wrong order."], "structure": {"cell": {"a": 6.175, "b": 4.139, "c": 8.925, "beta": 108.34}, "sites": [["La", "2e", 0.2073, 0.25, 0.4286], ["La", "2e", 0.7175, 0.25, 0.929], ["Ga", "2e", 0.6467, 0.25, 0.2815], ["Si", "2e", 0.1533, 0.25, 0.7849]], "relaxed_in": "r²SCAN", "starting_structure": "a calculated one from the Alexandria database"}, "values": {"is_altermagnet": false, "largest_spin_moment_within_a_sphere_μB": 0.18}, "ground_state": {"method": "r²SCAN", "program": "dft", "energy_above_hull_meV_per_atom": 0, "magnetic_order": "antiferromagnetic"}, "notes_on_the_results": {"notes": ["It isn't an altermagnet, since a translation takes one spin's atoms to the other's, which makes the two spins' bands the same at every k-point. None of the orders that were searched is one."]}}